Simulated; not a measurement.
{"series": "A metal's adatom takes a ligand from the terrace and desorbs (the metal and its face: Ir on Ir(111); the element that it takes: Br; the atoms of that element that it already has: 1; its other ligands, which are O atoms: 0)", "what_changes": "the atoms of that element on the cell's terrace", "about": "These values are gathered from the members' own records, and the series may have further members that aren't given here. A pair of members is compared in the methods that have both. The methods disagree on it if two put it in opposite orders, each by more than any stated margin, and it's otherwise too close to tell if one is within that margin. Signs are counted likewise. A percentage is null where the mean size is within the margin. Agreement between methods doesn't show that they're right.", "quantities": [{"quantity": "the barrier to the ligand's uptake, from the lowest earlier minimum, in eV", "methods_and_checks": ["Plane-wave PAW DFT on slabs in the DFT code, with no zero-point terms. A learned potential proposed the structures, r²SCAN+rVV10 converged them, and any other method is a single point on those. This sort of step hasn't been checked against measurements. In a related check of 14 measured bonds of H, O, Cl and I atoms to metals, r²SCAN+rVV10 overbound by a mean 12% (28% in the four with a halogen), where RPBE erred by 5%. RPBE has no dispersion term, so can put a state that dispersion binds, as it does a large adsorbed molecule, far too high. The methods' agreement is therefore also counted without it. Each member's path starts from just one arrangement. So a difference of several tenths of an eV, or as much as a barrier itself, may only reflect the side from which the ligand comes, or a missed path."], "members": [{"member": "1", "note": "Its own record lists a doubt. The barrier's saddle is that of the approach across the terrace, with the new bond's atoms still 3.6 Å apart.", "r²SCAN+rVV10": 0.32, "rev-vdW-DF2": 0.27, "RPBE": 0.2}, {"member": "4", "note": "Its own record lists a doubt. The barrier's saddle is that of the approach across the terrace, with the new bond's atoms still 3.8 Å apart.", "r²SCAN+rVV10": 0.1, "rev-vdW-DF2": 0.08, "RPBE": 0.05}], "agreement": {"margin": 0.03, "all methods but RPBE": {"on_each_member's_sign": {"agree": 2, "disagree": 0}, "on_each_pair's_order": {"agree": 1, "disagree": 0}}, "all methods": {"on_each_member's_sign": {"agree": 2, "disagree": 0}, "on_each_pair's_order": {"agree": 1, "disagree": 0}}, "rev-vdW-DF2 against r²SCAN+rVV10": {"on_each_member's_sign": {"agree": 2, "disagree": 0}, "on_each_pair's_order": {"agree": 1, "disagree": 0}, "mean_difference": -0.035, "mean_absolute_difference_as_percent_of_the_mean_size": 16.7, "mean_absolute_difference_in_changes_between_members_as_percent_of_their_mean_size": 13.6}, "RPBE against r²SCAN+rVV10": {"on_each_member's_sign": {"agree": 2, "disagree": 0}, "on_each_pair's_order": {"agree": 1, "disagree": 0}, "mean_difference": -0.085, "mean_absolute_difference_as_percent_of_the_mean_size": 40.5, "mean_absolute_difference_in_changes_between_members_as_percent_of_their_mean_size": 31.8}}}, {"quantity": "the reaction energy of the ligand's uptake, to the lowest adsorbed product found, in eV", "methods_and_checks": ["Plane-wave PAW DFT on slabs in the DFT code, with no zero-point terms. A learned potential proposed the structures, r²SCAN+rVV10 converged them, and any other method is a single point on those. This sort of step hasn't been checked against measurements. In a related check of 14 measured bonds of H, O, Cl and I atoms to metals, r²SCAN+rVV10 overbound by a mean 12% (28% in the four with a halogen), where RPBE erred by 5%. RPBE has no dispersion term, so can put a state that dispersion binds, as it does a large adsorbed molecule, far too high. The methods' agreement is therefore also counted without it."], "members": [{"member": "1", "note": "Its own record lists a doubt.", "r²SCAN+rVV10": 0.23, "rev-vdW-DF2": 0.17, "RPBE": 0.12}, {"member": "4", "note": "Its own record lists a doubt.", "r²SCAN+rVV10": -0.04, "rev-vdW-DF2": -0.06, "RPBE": -0.09}], "agreement": {"margin": 0.03, "all methods but RPBE": {"on_each_member's_sign": {"agree": 2, "disagree": 0}, "on_each_pair's_order": {"agree": 1, "disagree": 0}}, "all methods": {"on_each_member's_sign": {"agree": 2, "disagree": 0}, "on_each_pair's_order": {"agree": 1, "disagree": 0}}, "rev-vdW-DF2 against r²SCAN+rVV10": {"on_each_member's_sign": {"agree": 2, "disagree": 0}, "on_each_pair's_order": {"agree": 1, "disagree": 0}, "mean_difference": -0.04, "mean_absolute_difference_as_percent_of_the_mean_size": 29.6, "mean_absolute_difference_in_changes_between_members_as_percent_of_their_mean_size": 14.8}, "RPBE against r²SCAN+rVV10": {"on_each_member's_sign": {"agree": 2, "disagree": 0}, "on_each_pair's_order": {"agree": 1, "disagree": 0}, "mean_difference": -0.08, "mean_absolute_difference_as_percent_of_the_mean_size": 59.3, "mean_absolute_difference_in_changes_between_members_as_percent_of_their_mean_size": 22.2}}}, {"quantity": "the desorption energy of the lowest adsorbed product found, in eV", "methods_and_checks": ["Plane-wave PAW DFT on slabs in the DFT code, with no zero-point terms. A learned potential proposed the structures, r²SCAN+rVV10 converged them, and any other method is a single point on those. This sort of step hasn't been checked against measurements. In a related check of 14 measured bonds of H, O, Cl and I atoms to metals, r²SCAN+rVV10 overbound by a mean 12% (28% in the four with a halogen), where RPBE erred by 5%. RPBE has no dispersion term, so can put a state that dispersion binds, as it does a large adsorbed molecule, far too high. The methods' agreement is therefore also counted without it."], "members": [{"member": "1", "note": "Its own record lists a doubt.", "r²SCAN+rVV10": 4.78, "rev-vdW-DF2": 4.74, "RPBE": 3.3}, {"member": "4", "note": "Its own record lists a doubt.", "r²SCAN+rVV10": 4.74, "rev-vdW-DF2": 4.72, "RPBE": 3.14}], "agreement": {"margin": 0.03, "all methods but RPBE": {"on_each_member's_sign": {"agree": 2, "disagree": 0}, "on_each_pair's_order": {"agree": 0, "disagree": 0, "too_close_to_tell": 1}}, "all methods": {"on_each_member's_sign": {"agree": 2, "disagree": 0}, "on_each_pair's_order": {"agree": 0, "disagree": 0, "too_close_to_tell": 1}}, "rev-vdW-DF2 against r²SCAN+rVV10": {"on_each_member's_sign": {"agree": 2, "disagree": 0}, "on_each_pair's_order": {"agree": 0, "disagree": 0, "too_close_to_tell": 1}, "mean_difference": -0.03, "mean_absolute_difference_as_percent_of_the_mean_size": 0.6, "mean_absolute_difference_in_changes_between_members_as_percent_of_their_mean_size": 50.0}, "RPBE against r²SCAN+rVV10": {"on_each_member's_sign": {"agree": 2, "disagree": 0}, "on_each_pair's_order": {"agree": 1, "disagree": 0}, "mean_difference": -1.54, "mean_absolute_difference_as_percent_of_the_mean_size": 32.4, "mean_absolute_difference_in_changes_between_members_as_percent_of_their_mean_size": 300.0}}}, {"quantity": "the reaction energy, to the product in the gas, in eV", "methods_and_checks": ["Plane-wave PAW DFT on slabs in the DFT code, with no zero-point terms. A learned potential proposed the structures, r²SCAN+rVV10 converged them, and any other method is a single point on those. This sort of step hasn't been checked against measurements. In a related check of 14 measured bonds of H, O, Cl and I atoms to metals, r²SCAN+rVV10 overbound by a mean 12% (28% in the four with a halogen), where RPBE erred by 5%. RPBE has no dispersion term, so can put a state that dispersion binds, as it does a large adsorbed molecule, far too high. The methods' agreement is therefore also counted without it."], "members": [{"member": "1", "note": "Its own record lists a doubt.", "r²SCAN+rVV10": 5.01, "rev-vdW-DF2": 4.91, "RPBE": 3.42}, {"member": "4", "note": "Its own record lists a doubt.", "r²SCAN+rVV10": 4.69, "rev-vdW-DF2": 4.66, "RPBE": 3.05}], "agreement": {"margin": 0.03, "all methods but RPBE": {"on_each_member's_sign": {"agree": 2, "disagree": 0}, "on_each_pair's_order": {"agree": 1, "disagree": 0}}, "all methods": {"on_each_member's_sign": {"agree": 2, "disagree": 0}, "on_each_pair's_order": {"agree": 1, "disagree": 0}}, "rev-vdW-DF2 against r²SCAN+rVV10": {"on_each_member's_sign": {"agree": 2, "disagree": 0}, "on_each_pair's_order": {"agree": 1, "disagree": 0}, "mean_difference": -0.065, "mean_absolute_difference_as_percent_of_the_mean_size": 1.3, "mean_absolute_difference_in_changes_between_members_as_percent_of_their_mean_size": 21.9}, "RPBE against r²SCAN+rVV10": {"on_each_member's_sign": {"agree": 2, "disagree": 0}, "on_each_pair's_order": {"agree": 1, "disagree": 0}, "mean_difference": -1.62, "mean_absolute_difference_as_percent_of_the_mean_size": 33.3, "mean_absolute_difference_in_changes_between_members_as_percent_of_their_mean_size": 15.6}}}]}